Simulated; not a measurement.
{"formula": "Bi2NiPtO6", "space_group": "R3", "property": "band gap", "method": {"name": "HSE06, without phonons or spin–orbit coupling, but for the values that name the coupling", "program": "dft", "known_error": "In our tests on 44 magnetic insulators of 3d metals, HSE06 missed the measured gap, mostly an edge of absorption, by 0.7 eV on average, and was usually too wide."}, "notes": ["Whether the gap is direct is judged in the zone of the magnetic cell, which is twice as large as the crystal's primitive cell and folds its bands.", "Excitations within a partly filled d shell can absorb light far below this gap.", "That is with the moments along c, and is only an estimate, since a magnet's band edges may be other states in the two methods.", "The remaining notes are on the crystal's structure and ground state.", "r²SCAN+U can choose the wrong magnetic order, or give one to a crystal that really has none."], "structure": {"cell": {"a": 5.645, "c": 13.647}, "sites": [["Bi", "3a", 0, 0, 0], ["Bi", "3a", 0, 0, 0.4953], ["Ni", "3a", 0, 0, 0.2259], ["Pt", "3a", 0, 0, 0.7185], ["O", "9b", 0.097, 0.3536, 0.791], ["O", "9b", 0.0997, 0.7386, 0.2922]], "relaxed_in": "r²SCAN+U (U = 2.4 eV on Ni)", "starting_structure": "a calculated one from the Alexandria database"}, "values": {"band_gap_eV": 2.51, "gap_type": "direct", "least_direct_gap_eV": 2.51, "band_gap_with_spin_orbit_eV": 2.43, "sizes_of_the_largest_moments_within_atomic_spheres_μB": {"Ni": 1.69}}, "ground_state": {"method": "r²SCAN+U", "program": "dft", "energy_above_hull_meV_per_atom": 49, "band_gap_eV": 1.57, "band_gap_with_spin_orbit_eV": 1.49, "magnetic_order": "antiferromagnetic"}, "notes_on_the_results": {"notes": ["The gap with spin–orbit coupling is HSE06's, less the 0.08 eV that the coupling takes from the gap in r²SCAN+U on this structure."]}, "run_times": {"this_property": ["HSE06 single point (20 atoms, 32 k-points, spin-polarised): 53 s on 16 vCPUs (AMD EPYC)."]}}